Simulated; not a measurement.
{"formula": "KMnPuCl6", "space_group": "P-31c", "property": "effective masses", "method": {"name": "r²SCAN+U+rVV10 without spin–orbit coupling or phonons, as the bare bands' conductivity masses, averaged over each edge's carriers at 300 K", "program": "The DFT code and BoltzTraP2 26.3.1"}, "notes": ["A carrier's mass is the harmonic mean over directions.", "The distance to the next band is the least at one k-point, among the states within 0.1 eV of the edge.", "The masses are averaged over magnetic domains.", "The moments are held in their order, which a real crystal may have lost at 300 K. Another order, even of nearly the same energy, can halve or double a heavy mass.", "Values are capped at 50 mₑ. A heavier mass is only rough, and the interpolation's noise can make it far too light.", "These masses can depend strongly on the U, and with the same U two codes differed by a quarter in one of our tests. Real carriers in such a crystal may hop as small polarons, which are left out.", "In reality an actinide's 5f bands are much changed by spin–orbit coupling and by correlation, which are left out, so the figures for any edge that is made of them are only a rough guide.", "The remaining notes are on the crystal's structure and ground state.", "A partly filled 5f shell has several states in r²SCAN, and a calculation can end in one that is up to 0.1 eV per atom above the lowest, with another gap and another ranking of the magnetic orders.", "r²SCAN puts the filled 5f levels of plutonium too high and the empty ones too low, so the real gap may be much wider than r²SCAN's, as it was by 1.5 to 2 eV in our tests of three dioxides.", "With spin–orbit coupling a gap in r²SCAN+U+rVV10 is usually too narrow, so it needn't be nearer the real one than the gap without.", "r²SCAN+U+rVV10 can choose the wrong magnetic order, or give one to a crystal that really has none."], "caution": "Some of these results are doubtful; see the notes after them.", "values": {"electron_mass_mₑ": "over 50", "electron_masses_by_direction_mₑ": {"in the ab plane": "over 50", "along c": "over 50"}, "electron_density_of_states_mass_mₑ": 22, "effective_density_of_conduction_states_at_300_K_per_cm3": 2.6e+21, "conduction_bottom_at": "M", "distance_to_the_next_conduction_band_of_its_spin_eV": 0.09, "hole_mass_mₑ": "over 50", "hole_masses_by_direction_mₑ": {"in the ab plane": "over 50", "along c": "over 50"}, "hole_density_of_states_mass_mₑ": 25, "effective_density_of_valence_states_at_300_K_per_cm3": 3.1e+21, "valence_top_at": "M", "distance_to_the_next_valence_band_of_its_spin_eV": 0.06}, "structure": {"cell": {"a": 6.87, "c": 12.966}, "sites": [["K", "2b", 0, 0, 0], ["Mn", "2c", "1/3", "2/3", 0.25], ["Pu", "2d", "2/3", "1/3", 0.25], ["Cl", "12i", 0.02, 0.377, 0.1363]], "relaxed_in": "r²SCAN+U+rVV10 (U = 1.7 eV on Mn)", "starting_structure": "a calculated one from the Alexandria database"}, "ground_state": {"method": "r²SCAN+U+rVV10", "program": "dft", "energy_above_hull_meV_per_atom": 46, "magnetic_order": "antiferromagnetic"}, "notes_on_the_results": {"notes": ["Electrons, whose edge lies at M: 130 mₑ in the ab plane and 49000 along c, with a harmonic mean of 200. Their density-of-states mass, with all bands and valleys, is 22.2 mₑ. At the edge's own wavevector, the next band of its spin lies 0.11 eV higher. Among the states within 0.1 eV of the edge, that vertical distance falls to about 0.09 eV.", "The valence band comes within 0.02 eV of its top at M too.", "Holes, whose edge lies at M: 1100 mₑ in the ab plane and over 100000 along c, with a harmonic mean of 1700. Their band comes within 0.02 eV of that edge at M, where the gap counts as direct. Their density-of-states mass, with all bands and valleys, is 24.8 mₑ. At the edge's own wavevector, the next band of its spin lies 0.10 eV lower. Among the states within 0.1 eV of the edge, that vertical distance falls to about 0.06 eV.", "HSE06 puts the valence top at A, so the holes' masses may differ from these.", "The gap of these bands, 1.15 eV, is well under HSE06's, 3.61, so their edges may be other states than the real ones, or have other shapes.", "The remaining notes are on the crystal's structure and ground state.", "The ground state's moments on plutonium are the spins alone, without the orbital moments that spin–orbit coupling brings. The real moments on plutonium, and their order, may be quite different, or they may vanish.", "A distortion to a lower symmetry strains the crystal by up to 0.6% and shifts atoms by up to 0.02 Å, which is averaged out in the structure that is given."], "on_the_method": {"known_error": "We have no test on magnets or on bands as narrow as its electrons' and holes', whose masses depend strongly on the functional and the U, and whose real carriers often hop as small polarons."}}, "run_times": {"this_property": ["r²SCAN+U+rVV10 single point with band energies, 5 runs (18 atoms, 75 k-points, spin-polarised): from 3.2 min (bands at 1 k-point) to 9.0 min (bands at 320 k-points) on 16 vCPUs (Intel Xeon), summing to 30 min.", "BoltzTraP2, band interpolation and Boltzmann transport (18 atoms, 10 bands, 33 irreducible k-points): 3 s on 4 vCPUs (AMD EPYC).", "Together these used 8.1 vCPU-hours."]}}